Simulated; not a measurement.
{"formula": "MgSnAs2", "space_group": "I-42d", "property": "Seebeck coefficient against doping and temperature", "of": {"carriers": "holes"}, "method": {"name": "Boltzmann equation at a constant relaxation time, on r²SCAN's bands with spin–orbit coupling and without rVV10", "program": "The DFT code and BoltzTraP2 26.3.1", "known_error": "In our tests on 18 doped crystals with gaps under 1 eV in r²SCAN, it missed 76 measured coefficients by 24 μV/K in the median, and nine in ten by under 100."}, "notes": ["BoltzTraP2 interpolated the bands from 115 k-points that symmetry leaves distinct, and misses further points near the edges by about 6 meV.", "Each mass is that of one parabolic band with as many holes and the same conductivity or Seebeck coefficient.", "The values without an axis are for grains of all orientations side by side.", "While one sign of carrier conducts, the coefficient depends on how the relaxation time changes with energy, and not on its length. The second set of values has scattering in proportion to the density of states, which in doped crystals missed measurements by more, nearly always falling short, and sometimes had the wrong sign.", "Doping only moves the Fermi level in the static crystal's bands, which is crude at 10²¹ per cm³. Phonon drag and polarons are left out, and whether the crystal can be so doped or so heated isn't calculated."], "caution": "Some of these results are doubtful; see the notes after them.", "values": {"net_doping_per_cm3": [1e+18, 1e+19, 1e+20, 1e+21], "seebeck_coefficient_microvolt_per_K": {"300 K": [448, 267, 130, 49], "600 K": [595, 400, 222, 94], "900 K": [653, 475, 285, 129]}, "seebeck_coefficient_with_scattering_by_density_of_states_microvolt_per_K": {"300 K": [311, 140, 59, 16], "600 K": [465, 273, 122, 36], "900 K": [207, 352, 179, 57]}, "seebeck_coefficient_by_axis_microvolt_per_K": {"a": {"300 K": [468, 282, 131, 50], "600 K": [600, 404, 222, 95], "900 K": [654, 476, 286, 129]}, "c": {"300 K": [419, 244, 130, 47], "600 K": [587, 393, 221, 92], "900 K": [652, 472, 284, 128]}}, "conductivity_over_relaxation_time_1e18_per_ohm_m_s": {"300 K": [0.052, 0.49, 4.3, 36], "600 K": [0.043, 0.43, 4.1, 35], "900 K": [0.039, 0.38, 3.7, 33]}, "conductivity_over_relaxation_time_by_axis_1e18_per_ohm_m_s": {"a": {"300 K": [0.046, 0.45, 4.3, 35], "600 K": [0.041, 0.41, 4.0, 34], "900 K": [0.038, 0.37, 3.6, 32]}, "c": {"300 K": [0.065, 0.57, 4.4, 37], "600 K": [0.046, 0.46, 4.2, 36], "900 K": [0.041, 0.4, 3.9, 34]}}, "undoped_seebeck_coefficient_microvolt_per_K": {"600 K": -569, "900 K": -364}, "undoped_seebeck_coefficient_with_scattering_by_density_of_states_microvolt_per_K": {"600 K": -810, "900 K": -533}, "undoped_seebeck_coefficient_by_axis_microvolt_per_K": {"a": {"600 K": -577, "900 K": -370}, "c": {"600 K": -553, "900 K": -350}}, "undoped_conductivity_over_relaxation_time_1e18_per_ohm_m_s": {"600 K": 0.00025, "900 K": 0.011}, "undoped_conductivity_over_relaxation_time_by_axis_1e18_per_ohm_m_s": {"a": {"600 K": 0.00025, "900 K": 0.011}, "c": {"600 K": 0.00026, "900 K": 0.012}}, "undoped_carriers_of_each_sign_per_cm3": {"600 K": 920000000000000.0, "900 K": 5e+16}, "fermi_level_below_the_valence_band_top_eV": {"300 K": [-0.06, 0.01, 0.1, 0.3], "600 K": [-0.2, -0.08, 0.06, 0.28], "900 K": [-0.37, -0.19, 0.0, 0.26]}, "conductivity_mass_in_electron_masses": {"300 K": [0.54, 0.57, 0.65, 0.79], "600 K": [0.66, 0.66, 0.69, 0.81], "900 K": [0.73, 0.74, 0.75, 0.87]}, "seebeck_mass_in_electron_masses": {"300 K": [0.7, 0.78, 1.1, 1.7], "600 K": [1.1, 1.1, 1.2, 1.7], "900 K": [1.3, 1.3, 1.4, 1.6]}, "highest_power_factor_over_relaxation_time_1e10_W_per_m_K2_s": {"300 K": 8.6, "600 K": 30, "900 K": 54}, "doping_at_that_power_factor_per_cm3": {"300 K": 1e+21, "600 K": 1e+21, "900 K": 1e+21}, "seebeck_coefficient_at_that_power_factor_microvolt_per_K": {"300 K": 49, "600 K": 94, "900 K": 131}, "with_a_coefficient_of_at_least_100_microvolt_per_K": {"highest_power_factor_over_relaxation_time_1e10_W_per_m_K2_s": {"300 K": 7.9, "600 K": 30}, "doping_at_that_power_factor_per_cm3": {"300 K": 2e+20, "600 K": 9e+20}, "seebeck_coefficient_at_that_power_factor_microvolt_per_K": {"300 K": 102, "600 K": 100}}, "gap_of_these_bands_eV": 0.97}, "structure": {"cell": {"a": 6.072, "c": 11.871}, "sites": [["Mg", "4a", 0, 0, 0], ["Sn", "4b", 0, 0, 0.5], ["As", "8d", 0.2499, 0.25, 0.125]], "relaxed_in": "r²SCAN+rVV10", "starting_structure": "a calculated one from the Materials Project"}, "ground_state": {"method": "r²SCAN+rVV10", "program": "dft", "energy_above_hull_meV_per_atom": 0, "magnetic_order": "none"}, "notes_on_the_results": {"notes": ["The undoped crystal's own electrons and holes change the coefficient by 10 μV/K or more up to 10¹⁸ per cm³ at 900 K, and the second set's often at heavier doping and lower temperature too. Those values hang on the gap, and on giving electrons and holes the same relaxation time. r²SCAN usually makes a gap too narrow. HSE06 gives these bands a gap of 1.25 eV.", "The bands have a gap of 0.97 eV, against a gap of 1.04 eV without spin–orbit coupling.", "Within 0.3 eV of their top, the valence bands have maxima at Γ (one valley) and at Γ (one valley, 0.07 eV lower).", "The undoped values hang on the gap, and the coefficient above all on the assumption that electrons and holes have the same relaxation time. At 600 and 900 K they hold only for a perfect crystal, since a real one's defects can outnumber so few carriers. At 600 K the coefficient can be tens of μV/K off, since the sums count no state over 18 kT from the Fermi level. At 300 K the gap is too wide for the sums to give them.", "The highest power factor is sought among the dopings of 10¹⁷ to 10²¹ per cm³ that give the coefficient the carriers' own sign, and leave the Fermi level within 0.5 eV of the gap. At 300 and 600 K it is still rising at one of those limits. At 300 and 600 K its coefficient is under 100 μV/K in size, so the carriers' own conduction of heat would leave a poor thermoelectric.", "The remaining notes are on the crystal's structure and ground state.", "At its size, the gap in r²SCAN+rVV10 is typically 20 to 40% too narrow, by our tests, and can be under half the real one."]}, "run_times": {"this_property": ["r²SCAN single point, 2 runs (8 atoms): 5 s (75 k-points) and 12 s (200 k-points) on 4 vCPUs.", "r²SCAN single point with band energies, 2 runs (8 atoms, 75 k-points): 17 s (bands at 3 k-points) and 23 s (bands at 49 k-points) on 4 vCPUs.", "r²SCAN+SOC single point with band energies, 4 runs (8 atoms, 75 k-points): from 11 s (bands at 16 k-points) to 27 s (bands at 64 k-points) on 16 vCPUs (AMD EPYC), summing to 71 s.", "BoltzTraP2, band interpolation and Boltzmann transport (8 atoms, 16 bands, 115 irreducible k-points): 10 s on 4 vCPUs (Intel Xeon).", "BoltzTraP2, band interpolation and search for valleys (8 atoms, 16 bands, 115 irreducible k-points): 8 s on 4 vCPUs (AMD EPYC).", "Together these used 24 vCPU-minutes."]}}